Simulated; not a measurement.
{"material": "V on InAlAs₂(110)", "family": "semiconductors under one contact", "design": {"semiconductor": "InAlAs2", "face": "(110)", "contact": "V"}, "name": "V on InAlAs₂(110)", "semiconductor": "InAlAs2", "semiconductor_face": "(110)", "contact": "V", "contact_structure": "bcc", "contact_space_group": "Im-3m", "spin": "none, so any magnetic order is left out", "terminating_element": null, "segregated_element": null, "method": "Periodic cells of alternating semiconductor and contact, each with two interfaces and its own orientation of the contact, which takes the strain. The learned potential PET-MAD chose each cell's endings and arrangement. Our DFT code then relaxed all but the semiconductor's middle in r²SCAN (PAW, 480 eV). A barrier joins r²SCAN's Fermi level to the bulk's HSE06 band edges through the electrostatic potential in that middle, with spin–orbit coupling in the valence edge. It and the interface energy are means of the cell's two interfaces. The interface energy is against the bulk semiconductor and the strained contact, whose strain energy is the learned potential's, at the chemical potentials given, which are in the middle of any range that is left free, and against the pure element for any added atoms. That with no reservoir has each cell at the potentials that favour it least, of those that the two crystals allow with the difference between the two mixed elements held as given. A relaxation has settled once its forces are under 0.12 eV/Å and the next step promises under 0.03 eV, or once they are under 0.35 eV/Å and two steps have gained under 0.03 eV.", "check_against_measurements": {"summary": "The calculated electron barriers were compared with 84 published values, for cleanly laid metals and a few silicides on 16 semiconductors, and their difference between two semiconductors under one contact was 0.42 eV off (root mean square), or 0.38 eV without two partly finished cases. Diamond, SiC, GaN and ZnO were then set aside, as their barriers had been 0.6 to 1.2 eV off in separate checks of changing the contact, and on the other eleven it was 0.30 eV off, against 0.58 eV for predicting none, with barriers that were 0.16 eV too low on average, and nearly 0.4 eV on ZnS, ZnTe and CdTe. The difference between two contacts on one III–V crystal was worse than predicting none, and so was that between two nitrides or other such compounds on Si or Ge. On Ge, counting a later comparison, six of the seven contacts that were calculated under 0.35 eV measure 0.49 to 0.60. The ordered alloys, InAs, GaSb, AlSb, AlP, BP, BAs, BeTe, CdSe, the polar faces of CdS, compound contacts on any of these but Si and Ge, hole barriers, interface energies and the effect of changing the face are unchecked.", "properties": {"electron barrier": {"bar": "missed, with an error in a change of 0.42 eV, against a bar of 0.40 and 1.50 for predicting no change, once two partly finished cases are counted", "least_change_taken_as_resolved": "0.45 eV"}}, "failed": {"a barrier's change between two contacts on one III–V crystal": "an error in a change of 0.22 eV, against a bar of 0.40 and 0.17 for predicting no change", "a barrier's change between two nitrides or other such compounds on Si or Ge": "an error in a change of 0.36 eV, against a bar of 0.40 and 0.26 for predicting no change"}}, "notes": ["arsenic's chemical potential is against its layers as r²SCAN relaxed them, which lie much further apart than in grey arsenic", "every interface is clean and at 0 K; the search lets the outer 3 to 4 Å of each crystal mix, which for a reactive metal can take up most or all of the contact, as that may be only 11 Å thick", "the search is short and can miss the lowest arrangement, and the barriers have no image lowering or band bending", "the k-mesh is shifted to leave out the zone's centre, so states at a band's very edge aren't sampled; a negative barrier means that the Fermi level lies in the band, and its size is rough", "VASP supplied the band edges' small steps from the k-mesh to the true extrema, and the spin–orbit shift", "the two mixed elements' chemical potentials differ as the energies of formation of InAs and AlAs do, or as nearly as the contact allows", "InAlAs₂ is an ordered crystal, which stands for the alloy with equal parts"], "caution": "Some of these results are doubtful; see the notes after them.", "electron_barrier_eV": 0.34, "hole_barrier_eV": 1.02, "hse06_band_gap_eV": 1.36, "interface_energy_J_per_m2": 0.46, "interface_energy_with_no_reservoir_J_per_m2": 0.65, "values_are": "means over the cells", "cells_without_a_result": 0, "barrier_standard_error_eV": 0.16, "barrier_standard_error_is": "from the difference between a cell's two interfaces", "chemical_potentials_against_the_elements_eV": {"In": -0.37, "Al": -0.85, "As": -0.37, "V": 0.0}, "cells": [{"contact_face": "(100)", "contact_strains_percent": [4.5, -1.1], "area_angstrom2": 73.6, "formula": "Al15As36In16V73", "electron_barrier_eV": 0.45, "hole_barrier_eV": 0.91, "interface_energy_J_per_m2": 0.41, "k_mesh": [4, 2, 1], "largest_force_eV_per_angstrom": 0.067, "relaxation_settled": true, "thickest_mixed_layer_angstrom": 0.4, "contact_atoms": 73, "contact_atoms_over_3.6_angstrom_from_the_semiconductors": 43, "structure_from_the_learned_potential": {"lattice_angstrom": [[0.0, 5.901, 0.0], [-12.467, 0.0, 0.0], [5.862, -2.814, 35.433]], "species": ["V", "V", "V", "V", "V", "V", "V", "V", "V", "V", "V", "V", "V", "V", "V", "V", "V", "V", "V", "V", "V", "V", "V", "V", "As", "As", "As", "As", "As", "V", "As", "As", "In", "In", "In", "Al", "Al", "Al", "As", "As", "As", "As", "As", "As", "In", "In", "In", "Al", "As", "Al", "As", "Al", "As", "As", "As", "As", "In", "In", "In", "Al", "As", "Al", "As", "Al", "As", "As", "As", "As", "In", "In", "In", "Al", "As", "Al", "As", "Al", "As", "As", "In", "As", "As", "In", "In", "Al", "In", "Al", "Al", "As", "As", "As", "As", "As", "V", "V", "V", "V", "V", "V", "V", "V", "V", "V", "V", "V", "V", "V", "V", "V", "V", "V", "V", "V", "V", "V", "V", "V", "V", "V", "V", "V", "V", "V", "V", "V", "V", "V", "V", "V", "V", "V", "V", "V", "V", "V", "V", "V", "V", "V", "V", "V"], "cartesian_positions_angstrom": [[-6.694, 0.497, -15.17], [-9.842, 0.518, -15.164], [-9.844, 3.462, -15.112], [-6.691, 3.445, -15.114], [-0.49, 0.442, -15.008], [-0.512, 3.388, -14.995], [-3.578, 0.431, -14.995], [-3.586, 3.384, -14.976], [-8.308, 4.941, -13.725], [-8.316, 2.046, -13.688], [-11.414, 4.907, -13.624], [-11.432, 1.978, -13.61], [-5.078, 1.967, -13.599], [-2.03, 1.892, -13.515], [-5.141, 4.873, -13.541], [-2.041, 4.827, -13.468], [-6.788, 0.58, -12.394], [-9.842, 0.553, -12.313], [-9.924, 3.586, -12.17], [-6.712, 3.486, -12.145], [-0.503, 3.449, -11.995], [-3.63, 0.306, -11.969], [-0.337, 0.248, -11.952], [-3.624, 3.418, -11.887], [-1.994, 1.725, -10.988], [-11.331, 1.934, -11.0], [-8.364, 2.059, -11.023], [-8.257, 5.074, -11.037], [-5.259, 1.818, -10.96], [-5.718, 5.177, -10.644], [-3.583, 4.931, -9.609], [-12.219, 4.903, -9.618], [-9.876, 3.676, -8.841], [-1.668, 3.302, -8.884], [-6.67, 3.405, -8.824], [-4.182, 5.92, -7.352], [-8.422, 5.765, -7.297], [-12.436, 5.968, -7.318], [-10.366, 1.427, -7.372], [-6.334, 1.254, -7.316], [-2.077, 1.367, -7.223], [-8.311, 4.554, -5.194], [-4.156, 4.554, -5.194], [0.0, 4.554, -5.194], [-10.389, 2.951, -5.194], [-6.233, 2.951, -5.194], [-2.078, 2.951, -5.194], [-8.311, 0.0, -3.117], [-10.389, 1.348, -3.117], [-4.156, 0.0, -3.117], [-6.233, 1.348, -3.117], [0.0, 0.0, -3.117], [-2.078, 1.348, -3.117], [-8.311, 4.554, -1.039], [-4.156, 4.554, -1.039], [0.0, 4.554, -1.039], [-10.389, 2.951, -1.039], [-6.233, 2.951, -1.039], [-2.078, 2.951, -1.039], [-8.311, 0.0, 1.039], [-10.389, 1.348, 1.039], [-4.156, 0.0, 1.039], [-6.233, 1.348, 1.039], [0.0, 0.0, 1.039], [-2.078, 1.348, 1.039], [-8.311, 4.554, 3.117], [-4.156, 4.554, 3.117], [0.0, 4.554, 3.117], [-10.389, 2.951, 3.117], [-6.233, 2.951, 3.117], [-2.078, 2.951, 3.117], [-8.311, 0.0, 5.194], [-10.389, 1.348, 5.194], [-4.156, 0.0, 5.194], [-6.233, 1.348, 5.194], [0.0, 0.0, 5.194], [-2.078, 1.348, 5.194], [-4.141, 4.359, 6.98], [-6.37, 2.971, 7.186], [-8.413, 4.571, 7.339], [-12.466, 4.633, 7.367], [-10.507, 2.896, 7.336], [-1.993, 2.853, 7.395], [-4.025, 5.894, 8.785], [-5.691, 2.065, 9.69], [-11.71, 5.087, 9.787], [-8.707, 5.069, 9.82], [-11.688, 2.062, 10.04], [-2.456, 2.142, 10.132], [-8.578, 2.015, 10.251], [-2.277, 5.04, 10.274], [-5.755, 4.98, 10.367], [-10.203, 3.553, 11.422], [-3.995, 0.635, 11.442], [-0.839, 0.697, 11.414], [-0.788, 3.536, 11.437], [-10.221, 0.587, 11.466], [-3.967, 3.587, 11.499], [-7.19, 3.525, 11.675], [-7.163, 0.578, 11.7], [-11.77, 5.033, 12.827], [-5.537, 2.077, 12.914], [-11.744, 2.085, 12.874], [-2.417, 5.058, 12.888], [-8.674, 5.006, 12.94], [-2.402, 2.107, 12.885], [-8.693, 2.058, 12.98], [-5.526, 5.026, 12.987], [-10.214, 3.543, 14.403], [-0.84, 3.566, 14.359], [-3.968, 3.557, 14.388], [-0.856, 0.614, 14.356], [-10.221, 0.588, 14.406], [-3.971, 0.615, 14.389], [-7.094, 3.531, 14.48], [-7.088, 0.586, 14.485], [-11.761, 5.024, 15.879], [-8.654, 5.01, 15.954], [-5.52, 5.023, 15.939], [-2.405, 5.038, 15.868], [-11.758, 2.075, 15.893], [-8.661, 2.061, 15.965], [-5.523, 2.071, 15.928], [-2.398, 2.084, 15.869], [-0.832, 3.56, 17.343], [-10.199, 3.537, 17.413], [-7.097, 3.536, 17.425], [-3.967, 3.56, 17.353], [-0.834, 0.608, 17.342], [-10.202, 0.587, 17.412], [-7.098, 0.591, 17.429], [-3.967, 0.613, 17.357], [-2.398, 2.094, 18.789], [-11.737, 2.07, 18.87], [-8.652, 2.055, 18.937], [-5.544, 2.081, 18.865], [-2.4, 5.06, 18.796], [-11.728, 5.03, 18.859], [-8.648, 5.002, 18.936], [-5.551, 5.037, 18.866]]}, "structure_relaxed_in_r2scan": {"lattice_angstrom": [[0.0, 5.901, 0.0], [-12.467, 0.0, 0.0], [5.839, -2.334, 35.295]], "species": ["V", "V", "V", "V", "V", "V", "V", "V", "V", "V", "V", "V", "V", "V", "V", "V", "V", "V", "V", "V", "V", "V", "V", "V", "As", "As", "As", "As", "As", "V", "As", "As", "In", "In", "In", "Al", "Al", "Al", "As", "As", "As", "As", "As", "As", "In", "In", "In", "Al", "As", "Al", "As", "Al", "As", "As", "As", "As", "In", "In", "In", "Al", "As", "Al", "As", "Al", "As", "As", "As", "As", "In", "In", "In", "Al", "As", "Al", "As", "Al", "As", "As", "In", "As", "As", "In", "In", "Al", "In", "Al", "Al", "As", "As", "As", "As", "As", "V", "V", "V", "V", "V", "V", "V", "V", "V", "V", "V", "V", "V", "V", "V", "V", "V", "V", "V", "V", "V", "V", "V", "V", "V", "V", "V", "V", "V", "V", "V", "V", "V", "V", "V", "V", "V", "V", "V", "V", "V", "V", "V", "V", "V", "V", "V", "V"], "cartesian_positions_angstrom": [[-6.619, 0.458, -15.236], [-9.856, 0.471, -15.228], [-9.84, 3.42, -15.197], [-6.634, 3.391, -15.178], [-0.494, 0.332, -14.983], [-0.491, 3.271, -14.97], [-3.507, 0.302, -14.964], [-3.528, 3.256, -14.982], [-8.271, 4.952, -13.815], [-8.263, 2.049, -13.8], [-11.404, 4.89, -13.679], [-11.416, 1.959, -13.681], [-5.012, 1.936, -13.658], [-2.003, 1.812, -13.52], [-5.08, 4.839, -13.617], [-2.011, 4.752, -13.47], [-6.77, 0.582, -12.502], [-9.817, 0.575, -12.442], [-9.874, 3.594, -12.286], [-6.703, 3.496, -12.272], [-0.491, 3.455, -12.097], [-3.64, 0.238, -12.01], [-0.233, 0.186, -11.91], [-3.573, 3.387, -11.957], [-1.959, 1.652, -11.014], [-11.269, 1.98, -11.049], [-8.338, 2.06, -11.083], [-8.259, 5.064, -11.146], [-5.259, 1.819, -11.01], [-5.731, 5.176, -10.754], [-3.697, 4.88, -9.547], [-12.328, 4.936, -9.507], [-9.938, 3.783, -8.903], [-1.739, 3.252, -8.96], [-6.584, 3.327, -8.904], [-4.18, 5.933, -7.325], [-8.46, 5.777, -7.309], [-12.439, 6.02, -7.275], [-10.368, 1.479, -7.394], [-6.343, 1.242, -7.287], [-2.096, 1.379, -7.212], [-8.311, 4.554, -5.194], [-4.156, 4.554, -5.194], [0.0, 4.554, -5.194], [-10.389, 2.951, -5.194], [-6.233, 2.951, -5.194], [-2.078, 2.951, -5.194], [-8.311, 0.0, -3.117], [-10.389, 1.348, -3.117], [-4.156, 0.0, -3.117], [-6.233, 1.348, -3.117], [0.0, 0.0, -3.117], [-2.078, 1.348, -3.117], [-8.311, 4.554, -1.039], [-4.156, 4.554, -1.039], [0.0, 4.554, -1.039], [-10.389, 2.951, -1.039], [-6.233, 2.951, -1.039], [-2.078, 2.951, -1.039], [-8.311, 0.0, 1.039], [-10.389, 1.348, 1.039], [-4.156, 0.0, 1.039], [-6.233, 1.348, 1.039], [0.0, 0.0, 1.039], [-2.078, 1.348, 1.039], [-8.311, 4.554, 3.117], [-4.156, 4.554, 3.117], [0.0, 4.554, 3.117], [-10.389, 2.951, 3.117], [-6.233, 2.951, 3.117], [-2.078, 2.951, 3.117], [-8.311, 0.0, 5.194], [-10.389, 1.348, 5.194], [-4.156, 0.0, 5.194], [-6.233, 1.348, 5.194], [0.0, 0.0, 5.194], [-2.078, 1.348, 5.194], [-4.174, 4.35, 6.979], [-6.382, 2.915, 7.261], [-8.431, 4.548, 7.353], [-12.477, 4.651, 7.363], [-10.538, 2.859, 7.354], [-1.997, 2.881, 7.372], [-4.008, 5.865, 8.796], [-5.676, 2.006, 9.753], [-11.693, 5.055, 9.793], [-8.707, 5.034, 9.838], [-11.63, 2.046, 9.931], [-2.466, 2.116, 10.044], [-8.573, 1.951, 10.257], [-2.19, 5.025, 10.211], [-5.735, 4.926, 10.38], [-10.209, 3.497, 11.497], [-3.948, 0.588, 11.432], [-0.8, 0.711, 11.4], [-0.748, 3.491, 11.433], [-10.233, 0.544, 11.515], [-3.922, 3.559, 11.484], [-7.173, 3.45, 11.724], [-7.15, 0.507, 11.757], [-11.746, 5.001, 12.81], [-5.511, 2.026, 12.909], [-11.732, 2.056, 12.847], [-2.381, 5.042, 12.824], [-8.661, 4.933, 12.978], [-2.379, 2.094, 12.816], [-8.665, 1.987, 13.016], [-5.501, 4.971, 12.991], [-10.203, 3.484, 14.368], [-0.83, 3.563, 14.262], [-3.937, 3.549, 14.288], [-0.848, 0.609, 14.248], [-10.227, 0.503, 14.389], [-3.937, 0.599, 14.295], [-7.057, 3.451, 14.462], [-7.054, 0.517, 14.465], [-11.764, 5.035, 15.798], [-8.648, 4.95, 15.95], [-5.483, 5.039, 15.857], [-2.377, 5.107, 15.693], [-11.779, 2.093, 15.823], [-8.642, 2.013, 15.968], [-5.464, 2.076, 15.86], [-2.385, 2.146, 15.697], [-0.812, 3.736, 17.153], [-10.174, 3.612, 17.35], [-7.085, 3.621, 17.36], [-3.95, 3.727, 17.174], [-0.832, 0.784, 17.162], [-10.213, 0.666, 17.354], [-7.058, 0.659, 17.387], [-3.941, 0.78, 17.189], [-2.382, 2.439, 18.6], [-11.701, 2.346, 18.737], [-8.645, 2.258, 18.862], [-5.566, 2.368, 18.741], [-2.383, 5.391, 18.59], [-11.683, 5.312, 18.724], [-8.624, 5.201, 18.876], [-5.569, 5.306, 18.73]]}}, {"contact_face": "(110)", "contact_strains_percent": [-1.1, -1.5], "area_angstrom2": 49.0, "formula": "Al14As29In12V55", "electron_barrier_eV": 0.34, "hole_barrier_eV": 1.02, "interface_energy_J_per_m2": 0.46, "rough_electron_barriers_at_the_semiconductors_upper_and_lower_faces_from_the_field_in_its_middle_eV": [-0.12, 0.79], "k_mesh": [4, 4, 1], "largest_force_eV_per_angstrom": 0.087, "relaxation_settled": true, "thickest_mixed_layer_angstrom": 0.5, "contact_atoms": 55, "contact_atoms_over_3.6_angstrom_from_the_semiconductors": 33, "structure_from_the_learned_potential": {"lattice_angstrom": [[4.156, 5.901, 0.0], [-4.156, 5.901, 0.0], [0.28, -4.75, 42.378]], "species": ["V", "V", "V", "V", "V", "V", "V", "V", "As", "As", "V", "V", "V", "V", "V", "V", "As", "As", "Al", "Al", "In", "In", "As", "As", "Al", "Al", "As", "As", "As", "As", "In", "In", "Al", "As", "Al", "As", "As", "As", "In", "In", "Al", "As", "Al", "As", "As", "As", "In", "In", "Al", "As", "Al", "As", "As", "As", "In", "In", "Al", "Al", "As", "As", "In", "As", "As", "In", "Al", "V", "Al", "As", "As", "As", "V", "V", "V", "V", "V", "V", "V", "V", "V", "V", "V", "V", "V", "V", "V", "V", "V", "V", "V", "V", "V", "V", "V", "V", "V", "V", "V", "V", "V", "V", "V", "V", "V", "V", "V", "V", "V", "V", "V", "V"], "cartesian_positions_angstrom": [[2.142, 6.36, -15.846], [-2.014, 6.598, -15.776], [-2.014, 3.548, -15.771], [0.029, 5.003, -15.663], [0.097, 10.903, -15.66], [0.086, 7.976, -15.633], [0.04, 2.072, -15.634], [2.139, 3.525, -15.602], [2.144, 7.789, -13.854], [-2.01, 5.151, -13.728], [0.039, 6.507, -13.555], [0.09, 0.594, -13.554], [2.137, 5.056, -13.508], [-2.009, 8.036, -13.408], [-0.003, 3.545, -13.42], [0.132, 9.448, -13.416], [0.278, 1.927, -11.475], [-0.154, 7.831, -11.46], [0.745, 5.372, -11.327], [3.496, 5.386, -11.322], [2.081, 8.799, -9.645], [-2.06, 8.635, -9.421], [0.047, 4.482, -9.19], [-0.025, 10.392, -9.172], [0.04, 5.923, -7.227], [-0.037, 11.834, -7.217], [2.079, 7.308, -7.381], [-2.073, 7.185, -7.256], [0.0, 10.455, -5.194], [0.0, 4.554, -5.194], [2.078, 2.951, -5.194], [2.078, 8.852, -5.194], [4.156, 5.901, -3.117], [-2.078, 7.249, -3.117], [0.0, 5.901, -3.117], [2.078, 7.249, -3.117], [0.0, 10.455, -1.039], [0.0, 4.554, -1.039], [2.078, 2.951, -1.039], [2.078, 8.852, -1.039], [4.156, 5.901, 1.039], [-2.078, 7.249, 1.039], [0.0, 5.901, 1.039], [2.078, 7.249, 1.039], [0.0, 10.455, 3.117], [0.0, 4.554, 3.117], [2.078, 2.951, 3.117], [2.078, 8.852, 3.117], [4.156, 5.901, 5.194], [-2.078, 7.249, 5.194], [0.0, 5.901, 5.194], [2.078, 7.249, 5.194], [0.014, 4.543, 7.272], [-0.017, 10.439, 7.294], [2.077, 8.863, 7.257], [-2.082, 8.834, 7.253], [0.045, 5.953, 9.27], [-0.075, 11.751, 9.375], [-2.119, 7.148, 9.315], [2.098, 7.319, 9.414], [-2.028, 8.782, 11.289], [0.145, 4.719, 11.404], [-0.036, 10.464, 11.5], [2.135, 8.965, 11.483], [0.238, 6.084, 13.6], [0.217, 3.382, 13.677], [2.913, 4.736, 13.738], [2.517, 7.472, 13.838], [-1.815, 7.814, 13.883], [-1.979, 4.649, 14.116], [0.353, 1.717, 15.685], [0.328, 7.734, 15.713], [0.291, 4.687, 15.774], [-1.759, 9.233, 15.874], [-1.701, 6.268, 15.901], [2.407, 6.103, 15.901], [0.419, 10.596, 15.931], [-1.697, 3.095, 15.93], [0.33, 6.161, 17.962], [0.345, 9.089, 17.969], [-3.804, 6.188, 17.976], [0.337, 3.199, 17.986], [-1.735, 7.654, 17.98], [2.413, 7.607, 17.998], [2.422, 4.691, 18.016], [-1.738, 4.694, 18.024], [0.336, 7.63, 20.163], [0.344, 10.576, 20.164], [2.412, 6.156, 20.162], [-1.733, 6.153, 20.17], [0.342, 1.721, 20.163], [-1.734, 3.198, 20.174], [-1.743, 9.097, 20.16], [0.335, 4.678, 20.163], [0.339, 9.101, 22.335], [-3.818, 6.146, 22.334], [2.417, 7.621, 22.344], [-1.737, 7.626, 22.337], [0.341, 3.201, 22.338], [-1.739, 4.672, 22.356], [2.418, 4.672, 22.331], [0.342, 6.144, 22.336], [0.321, 10.575, 24.552], [0.334, 1.727, 24.514], [-1.736, 3.233, 24.515], [-1.737, 9.092, 24.486], [0.361, 4.675, 24.553], [-1.737, 6.112, 24.491], [2.419, 6.166, 24.493], [0.349, 7.629, 24.515]]}, "structure_relaxed_in_r2scan": {"lattice_angstrom": [[4.156, 5.901, 0.0], [-4.156, 5.901, 0.0], [0.27, -4.729, 42.229]], "species": ["V", "V", "V", "V", "V", "V", "V", "V", "As", "As", "V", "V", "V", "V", "V", "V", "As", "As", "Al", "Al", "In", "In", "As", "As", "Al", "Al", "As", "As", "As", "As", "In", "In", "Al", "As", "Al", "As", "As", "As", "In", "In", "Al", "As", "Al", "As", "As", "As", "In", "In", "Al", "As", "Al", "As", "As", "As", "In", "In", "Al", "Al", "As", "As", "In", "As", "As", "In", "Al", "V", "Al", "As", "As", "As", "V", "V", "V", "V", "V", "V", "V", "V", "V", "V", "V", "V", "V", "V", "V", "V", "V", "V", "V", "V", "V", "V", "V", "V", "V", "V", "V", "V", "V", "V", "V", "V", "V", "V", "V", "V", "V", "V", "V", "V"], "cartesian_positions_angstrom": [[2.138, 6.333, -15.842], [-2.021, 6.612, -15.775], [-2.015, 3.544, -15.787], [0.023, 4.987, -15.628], [0.098, 10.889, -15.627], [0.09, 7.956, -15.651], [0.033, 2.055, -15.649], [2.141, 3.508, -15.59], [2.14, 7.806, -13.863], [-2.014, 5.157, -13.724], [0.048, 6.498, -13.565], [0.074, 0.588, -13.563], [2.134, 5.055, -13.472], [-2.015, 8.074, -13.4], [-0.008, 3.567, -13.448], [0.135, 9.469, -13.446], [0.275, 1.95, -11.478], [-0.156, 7.849, -11.471], [0.74, 5.4, -11.304], [3.505, 5.408, -11.299], [2.087, 8.767, -9.646], [-2.062, 8.658, -9.425], [0.024, 4.484, -9.186], [-0.003, 10.383, -9.168], [0.036, 5.926, -7.234], [-0.032, 11.834, -7.227], [2.08, 7.305, -7.351], [-2.074, 7.2, -7.246], [0.0, 10.455, -5.194], [0.0, 4.554, -5.194], [2.078, 2.951, -5.194], [2.078, 8.852, -5.194], [4.156, 5.901, -3.117], [-2.078, 7.249, -3.117], [0.0, 5.901, -3.117], [2.078, 7.249, -3.117], [0.0, 10.455, -1.039], [0.0, 4.554, -1.039], [2.078, 2.951, -1.039], [2.078, 8.852, -1.039], [4.156, 5.901, 1.039], [-2.078, 7.249, 1.039], [0.0, 5.901, 1.039], [2.078, 7.249, 1.039], [0.0, 10.455, 3.117], [0.0, 4.554, 3.117], [2.078, 2.951, 3.117], [2.078, 8.852, 3.117], [4.156, 5.901, 5.194], [-2.078, 7.249, 5.194], [0.0, 5.901, 5.194], [2.078, 7.249, 5.194], [0.023, 4.546, 7.277], [-0.012, 10.435, 7.278], [2.087, 8.847, 7.286], [-2.076, 8.816, 7.282], [0.073, 5.916, 9.322], [-0.064, 11.754, 9.359], [-2.095, 7.116, 9.315], [2.108, 7.317, 9.429], [-2.068, 8.73, 11.326], [0.171, 4.696, 11.459], [-0.058, 10.398, 11.422], [2.155, 8.98, 11.518], [0.244, 6.078, 13.67], [0.179, 3.377, 13.757], [3.355, 4.889, 13.763], [2.513, 7.459, 13.808], [-1.784, 7.844, 13.906], [-2.042, 4.671, 14.156], [0.336, 1.731, 15.688], [0.294, 7.748, 15.733], [0.243, 4.696, 15.848], [-1.747, 9.296, 15.866], [-1.711, 6.301, 15.978], [2.334, 6.086, 15.882], [0.426, 10.598, 16.035], [-1.693, 3.068, 15.97], [0.31, 6.188, 17.982], [0.336, 9.119, 17.997], [-3.821, 6.197, 18.006], [0.313, 3.208, 17.989], [-1.744, 7.684, 17.995], [2.402, 7.611, 18.013], [2.391, 4.71, 17.966], [-1.746, 4.701, 18.097], [0.329, 7.649, 20.128], [0.342, 10.59, 20.144], [2.4, 6.162, 20.081], [-1.736, 6.166, 20.177], [0.338, 1.725, 20.125], [-1.746, 3.192, 20.198], [-1.758, 9.128, 20.089], [0.312, 4.683, 20.117], [0.319, 9.104, 22.254], [-3.831, 6.156, 22.265], [2.409, 7.631, 22.271], [-1.748, 7.621, 22.25], [0.346, 3.198, 22.259], [-1.744, 4.668, 22.358], [2.409, 4.68, 22.196], [0.344, 6.146, 22.266], [0.308, 10.578, 24.458], [0.334, 1.73, 24.425], [-1.744, 3.24, 24.449], [-1.745, 9.078, 24.329], [0.354, 4.675, 24.457], [-1.745, 6.094, 24.422], [2.407, 6.198, 24.345], [0.333, 7.638, 24.433]]}}, {"contact_face": "(110)", "contact_strains_percent": [-1.1, -1.5], "area_angstrom2": 73.6, "formula": "Al18As40In18V82", "electron_barrier_eV": 0.23, "hole_barrier_eV": 1.13, "interface_energy_J_per_m2": 0.52, "rough_electron_barriers_at_the_semiconductors_upper_and_lower_faces_from_the_field_in_its_middle_eV": [0.06, 0.4], "k_mesh": [4, 4, 1], "largest_force_eV_per_angstrom": 0.06, "relaxation_settled": true, "thickest_mixed_layer_angstrom": 0.4, "contact_atoms": 82, "contact_atoms_over_3.6_angstrom_from_the_semiconductors": 52, "structure_from_the_learned_potential": {"lattice_angstrom": [[4.156, 5.901, 0.0], [-8.311, 5.901, 0.0], [-0.998, 2.873, 40.515]], "species": ["V", "V", "V", "V", "V", "V", "V", "V", "V", "V", "V", "V", "As", "V", "V", "V", "V", "V", "V", "V", "V", "V", "V", "V", "As", "As", "As", "As", "As", "Al", "Al", "Al", "In", "As", "In", "As", "In", "As", "Al", "Al", "As", "Al", "As", "As", "As", "As", "As", "In", "In", "In", "Al", "As", "Al", "As", "Al", "As", "As", "As", "As", "In", "In", "In", "Al", "As", "Al", "As", "Al", "As", "As", "As", "As", "In", "In", "In", "Al", "As", "Al", "As", "Al", "As", "As", "As", "As", "In", "In", "In", "Al", "As", "As", "Al", "As", "Al", "In", "In", "In", "As", "As", "As", "V", "V", "V", "V", "V", "V", "V", "V", "V", "V", "As", "V", "V", "V", "V", "V", "V", "V", "V", "V", "V", "V", "V", "V", "V", "V", "V", "V", "V", "V", "V", "V", "V", "V", "V", "V", "V", "V", "V", "V", "V", "V", "V", "V", "V", "V", "V", "V", "V", "V", "V", "V", "V", "V", "V", "V", "V", "V", "V", "V"], "cartesian_positions_angstrom": [[-0.288, 2.767, -16.046], [-5.736, 9.612, -16.012], [0.525, 5.237, -15.989], [-3.747, 8.122, -15.97], [-2.303, 4.282, -15.96], [-1.593, 6.716, -15.948], [-0.908, 9.163, -15.923], [-4.427, 5.701, -15.912], [-3.028, 10.614, -15.9], [-6.524, 7.147, -15.906], [3.217, 6.192, -15.883], [1.169, 7.693, -15.872], [1.117, 3.218, -13.999], [-0.739, 4.954, -13.939], [-2.369, 8.603, -13.915], [-4.504, 9.924, -13.793], [-3.019, 6.238, -13.778], [-3.648, 3.845, -13.789], [-1.52, 2.464, -13.782], [-5.26, 7.477, -13.735], [0.345, 0.733, -13.674], [-5.906, 5.105, -13.658], [1.946, 5.645, -13.651], [-0.03, 7.305, -13.634], [-2.053, 4.501, -12.035], [-1.008, 8.964, -11.984], [-3.74, 8.127, -11.949], [2.01, 7.278, -11.645], [-6.622, 6.77, -11.563], [0.305, 5.408, -11.54], [-4.618, 11.218, -11.486], [-4.378, 5.59, -11.491], [-6.258, 8.556, -9.461], [0.123, 4.443, -9.29], [-2.066, 8.945, -9.42], [-4.292, 10.322, -9.253], [-2.126, 3.065, -9.375], [-4.177, 4.686, -9.18], [0.046, 5.894, -7.266], [-4.217, 11.775, -7.256], [-2.024, 7.278, -7.358], [-4.128, 5.988, -7.169], [2.074, 7.281, -7.324], [-6.277, 7.179, -7.246], [-4.156, 4.554, -5.194], [-4.156, 10.455, -5.194], [0.0, 4.554, -5.194], [-2.078, 8.852, -5.194], [2.078, 2.951, -5.194], [-2.078, 2.951, -5.194], [-4.156, 5.901, -3.117], [-2.078, 7.249, -3.117], [4.156, 5.901, -3.117], [-6.233, 7.249, -3.117], [0.0, 5.901, -3.117], [2.078, 7.249, -3.117], [-4.156, 4.554, -1.039], [-4.156, 10.455, -1.039], [0.0, 4.554, -1.039], [-2.078, 8.852, -1.039], [2.078, 2.951, -1.039], [-2.078, 2.951, -1.039], [-4.156, 5.901, 1.039], [-2.078, 7.249, 1.039], [4.156, 5.901, 1.039], [-6.233, 7.249, 1.039], [0.0, 5.901, 1.039], [2.078, 7.249, 1.039], [-4.156, 4.554, 3.117], [-4.156, 10.455, 3.117], [0.0, 4.554, 3.117], [-2.078, 8.852, 3.117], [-6.233, 8.852, 3.117], [-2.078, 2.951, 3.117], [-4.156, 5.901, 5.194], [-2.078, 7.249, 5.194], [4.156, 5.901, 5.194], [-6.233, 7.249, 5.194], [0.0, 5.901, 5.194], [2.078, 7.249, 5.194], [-4.166, 4.53, 7.263], [0.025, 4.571, 7.303], [-4.158, 10.47, 7.337], [-2.063, 3.006, 7.189], [-6.226, 8.864, 7.246], [-2.096, 8.852, 7.26], [-4.178, 5.817, 9.346], [2.036, 7.349, 9.274], [-6.258, 7.195, 9.293], [0.024, 5.898, 9.394], [-2.086, 7.2, 9.32], [-4.252, 11.852, 9.403], [-5.341, 8.294, 11.421], [-1.856, 2.837, 11.439], [-1.936, 8.393, 11.603], [0.163, 4.788, 11.624], [-4.142, 4.794, 11.674], [-4.535, 11.135, 11.787], [2.065, 4.675, 13.506], [-2.53, 5.132, 13.608], [-4.055, 9.093, 13.635], [-4.628, 6.538, 13.651], [2.873, 7.01, 13.69], [0.103, 6.185, 13.694], [-5.448, 4.163, 13.734], [-0.609, 3.607, 13.746], [-3.375, 2.721, 13.74], [-7.37, 5.571, 13.782], [-6.8, 8.049, 13.956], [-1.981, 7.569, 14.094], [-4.73, 11.03, 15.8], [1.512, 6.577, 15.812], [0.829, 4.135, 15.824], [-4.024, 4.648, 15.836], [-1.954, 3.146, 15.836], [-6.089, 6.143, 15.883], [-1.241, 5.581, 15.886], [-2.644, 9.591, 15.909], [-5.348, 8.63, 15.905], [-3.359, 7.08, 15.906], [-0.529, 8.103, 15.912], [0.068, 1.651, 15.961], [-2.633, 5.118, 18.056], [-3.325, 2.676, 18.037], [0.135, 6.109, 18.045], [-4.706, 6.613, 18.03], [-5.392, 4.162, 18.065], [-1.937, 7.592, 18.068], [-6.783, 8.094, 18.051], [-7.48, 5.634, 18.048], [-4.01, 9.093, 18.067], [-0.553, 3.654, 18.034], [-1.27, 1.184, 18.056], [2.205, 4.64, 18.013], [-4.014, 4.646, 20.233], [-0.548, 8.087, 20.219], [-1.246, 5.621, 20.221], [-6.092, 6.126, 20.232], [-2.63, 9.567, 20.221], [-3.326, 7.106, 20.222], [0.142, 1.697, 20.231], [-4.706, 11.037, 20.224], [-5.403, 8.587, 20.222], [-1.938, 3.167, 20.23], [1.528, 6.602, 20.212], [0.834, 4.149, 20.222], [-5.396, 4.169, 22.403], [-1.936, 7.617, 22.38], [-2.654, 5.138, 22.393], [-7.465, 5.624, 22.401], [-4.016, 9.078, 22.393], [-4.71, 6.628, 22.408], [-1.221, 1.198, 22.391], [2.218, 4.624, 22.399], [-6.779, 8.082, 22.416], [-3.319, 2.676, 22.417], [0.146, 6.113, 22.377], [-0.548, 3.658, 22.423]]}, "structure_relaxed_in_r2scan": {"lattice_angstrom": [[4.156, 5.901, 0.0], [-8.311, 5.901, 0.0], [-0.968, 2.879, 40.356]], "species": ["V", "V", "V", "V", "V", "V", "V", "V", "V", "V", "V", "V", "As", "V", "V", "V", "V", "V", "V", "V", "V", "V", "V", "V", "As", "As", "As", "As", "As", "Al", "Al", "Al", "In", "As", "In", "As", "In", "As", "Al", "Al", "As", "Al", "As", "As", "As", "As", "As", "In", "In", "In", "Al", "As", "Al", "As", "Al", "As", "As", "As", "As", "In", "In", "In", "Al", "As", "Al", "As", "Al", "As", "As", "As", "As", "In", "In", "In", "Al", "As", "Al", "As", "Al", "As", "As", "As", "As", "In", "In", "In", "Al", "As", "As", "Al", "As", "Al", "In", "In", "In", "As", "As", "As", "V", "V", "V", "V", "V", "V", "V", "V", "V", "V", "As", "V", "V", "V", "V", "V", "V", "V", "V", "V", "V", "V", "V", "V", "V", "V", "V", "V", "V", "V", "V", "V", "V", "V", "V", "V", "V", "V", "V", "V", "V", "V", "V", "V", "V", "V", "V", "V", "V", "V", "V", "V", "V", "V", "V", "V", "V", "V", "V", "V"], "cartesian_positions_angstrom": [[-0.308, 2.756, -16.035], [-5.771, 9.603, -16.049], [0.488, 5.227, -15.972], [-3.762, 8.126, -15.975], [-2.346, 4.277, -15.979], [-1.634, 6.712, -15.953], [-0.944, 9.151, -15.925], [-4.457, 5.695, -15.938], [-3.077, 10.615, -15.909], [-6.552, 7.148, -15.877], [3.186, 6.19, -15.876], [1.144, 7.701, -15.885], [1.133, 3.234, -13.985], [-0.75, 4.922, -13.962], [-2.421, 8.627, -13.957], [-4.538, 9.949, -13.806], [-3.04, 6.243, -13.777], [-3.675, 3.842, -13.808], [-1.566, 2.455, -13.792], [-5.283, 7.445, -13.774], [0.3, 0.763, -13.648], [-5.945, 5.109, -13.671], [1.936, 5.672, -13.685], [-0.071, 7.278, -13.695], [-2.063, 4.477, -12.03], [-1.032, 8.864, -11.98], [-3.82, 8.175, -11.957], [2.149, 7.209, -11.621], [-6.583, 6.776, -11.534], [0.259, 5.479, -11.548], [-4.478, 11.138, -11.487], [-4.37, 5.55, -11.512], [-6.254, 8.574, -9.464], [0.127, 4.479, -9.3], [-2.027, 8.952, -9.398], [-4.26, 10.305, -9.212], [-2.094, 3.056, -9.416], [-4.143, 4.69, -9.187], [0.056, 5.9, -7.269], [-4.209, 11.793, -7.254], [-2.015, 7.278, -7.332], [-4.12, 5.988, -7.178], [2.083, 7.298, -7.325], [-6.267, 7.196, -7.24], [-4.156, 4.554, -5.194], [-4.156, 10.455, -5.194], [0.0, 4.554, -5.194], [-2.078, 8.852, -5.194], [2.078, 2.951, -5.194], [-2.078, 2.951, -5.194], [-4.156, 5.901, -3.117], [-2.078, 7.249, -3.117], [4.156, 5.901, -3.117], [-6.233, 7.249, -3.117], [0.0, 5.901, -3.117], [2.078, 7.249, -3.117], [-4.156, 4.554, -1.039], [-4.156, 10.455, -1.039], [0.0, 4.554, -1.039], [-2.078, 8.852, -1.039], [2.078, 2.951, -1.039], [-2.078, 2.951, -1.039], [-4.156, 5.901, 1.039], [-2.078, 7.249, 1.039], [4.156, 5.901, 1.039], [-6.233, 7.249, 1.039], [0.0, 5.901, 1.039], [2.078, 7.249, 1.039], [-4.156, 4.554, 3.117], [-4.156, 10.455, 3.117], [0.0, 4.554, 3.117], [-2.078, 8.852, 3.117], [-6.233, 8.852, 3.117], [-2.078, 2.951, 3.117], [-4.156, 5.901, 5.194], [-2.078, 7.249, 5.194], [4.156, 5.901, 5.194], [-6.233, 7.249, 5.194], [0.0, 5.901, 5.194], [2.078, 7.249, 5.194], [-4.164, 4.531, 7.263], [0.032, 4.563, 7.295], [-4.159, 10.475, 7.339], [-2.059, 3.0, 7.209], [-6.218, 8.848, 7.272], [-2.096, 8.852, 7.273], [-4.174, 5.805, 9.379], [2.038, 7.306, 9.26], [-6.258, 7.183, 9.318], [0.004, 5.884, 9.409], [-2.096, 7.181, 9.3], [-4.247, 11.821, 9.462], [-5.335, 8.263, 11.462], [-1.877, 2.777, 11.434], [-1.893, 8.211, 11.661], [0.052, 4.848, 11.681], [-4.143, 4.79, 11.688], [-4.559, 11.089, 11.832], [2.017, 4.7, 13.568], [-2.465, 5.167, 13.572], [-4.024, 9.1, 13.648], [-4.603, 6.573, 13.686], [2.849, 6.995, 13.69], [0.138, 6.319, 13.685], [-5.467, 4.185, 13.737], [-0.626, 3.569, 13.76], [-3.344, 2.798, 13.743], [-7.349, 5.578, 13.821], [-6.79, 8.064, 13.967], [-1.979, 7.644, 14.179], [-4.715, 11.026, 15.846], [1.547, 6.61, 15.818], [0.826, 4.154, 15.822], [-4.019, 4.676, 15.845], [-1.955, 3.174, 15.853], [-6.07, 6.157, 15.883], [-1.212, 5.612, 15.846], [-2.664, 9.6, 15.912], [-5.364, 8.666, 15.94], [-3.364, 7.08, 15.933], [-0.517, 8.128, 15.958], [0.063, 1.658, 15.976], [-2.616, 5.12, 18.028], [-3.344, 2.68, 18.018], [0.144, 6.108, 17.996], [-4.696, 6.62, 17.989], [-5.396, 4.16, 18.025], [-1.933, 7.597, 18.054], [-6.793, 8.108, 18.042], [-7.463, 5.645, 17.999], [-4.016, 9.109, 18.058], [-0.556, 3.667, 17.979], [-1.265, 1.199, 18.035], [2.211, 4.652, 17.987], [-4.014, 4.649, 20.187], [-0.57, 8.086, 20.15], [-1.24, 5.62, 20.165], [-6.081, 6.132, 20.145], [-2.637, 9.584, 20.138], [-3.315, 7.115, 20.144], [0.136, 1.709, 20.183], [-4.689, 11.044, 20.143], [-5.411, 8.598, 20.159], [-1.957, 3.181, 20.173], [1.529, 6.597, 20.138], [0.816, 4.154, 20.148], [-5.404, 4.186, 22.306], [-1.942, 7.618, 22.27], [-2.66, 5.145, 22.282], [-7.455, 5.628, 22.29], [-4.022, 9.096, 22.268], [-4.706, 6.643, 22.284], [-1.222, 1.195, 22.26], [2.219, 4.627, 22.286], [-6.777, 8.075, 22.309], [-3.344, 2.666, 22.308], [0.142, 6.092, 22.25], [-0.56, 3.651, 22.34]]}}], "notes_on_the_results": {"notes": ["in cells 1, 2 and 3 the two interfaces together are rich in the semiconductor's anions, as the search could choose among a face's endings and add atoms; a real contact with fewer to draw on could have another barrier", "at electron barriers under 0.08 eV the Fermi level is inside r²SCAN's own conduction band, whose electrons may hold the barrier up", "the search could add or remove atoms at the chemical potentials given, as if from a reservoir, and the interface energy includes what that gained; had the two crystals been their only source, with pure elements left over or the alloy's proportions shifted, the same cells would give 0.65 J/m², or less if those elements reacted in turn"]}, "run_times": ["structure search with the learned potential PET-MAD, 3 runs (110 to 158 atoms): 426 to 803 s each on 16 vCPUs (AMD EPYC, Intel Xeon).", "r²SCAN relaxation in our DFT code, 3 runs (110 to 158 atoms): 175 to 436 s each on 16 vCPUs (AMD EPYC, Intel Xeon).", "r²SCAN single point in our DFT code (140 atoms): 618 s on 16 vCPUs (AMD EPYC).", "r²SCAN single point in our DFT code (110 atoms): 209 s on 16 vCPUs (Intel Xeon).", "r²SCAN single point in our DFT code (158 atoms): 412 s on 60 vCPUs (Intel Xeon)."]}